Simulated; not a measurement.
{"material": "Ag₃In on GaN(0001)", "family": "contacts to nitride semiconductors", "design": {"semiconductor": "GaN", "face": "(0001)", "contact": "Ag3In"}, "name": "Ag₃In on GaN(0001)", "semiconductor": "GaN", "semiconductor_face": "(0001)", "contact": "Ag3In", "contact_structure": "relaxed from COD 1510013", "contact_space_group": "Pm-3m", "spin": "none, so any magnetic order is left out", "terminating_element": null, "segregated_element": null, "method": "Periodic cells of alternating semiconductor and contact, each with two interfaces and its own orientation of the contact, which takes the strain. The learned potential PET-MAD chose each cell's endings and arrangement. Our DFT code then relaxed all but the semiconductor's middle in r²SCAN (PAW, 480 eV). That build's own runs of the bulk crystals set its energies and levels against tables of the crystals' lattices, energies of formation and HSE06 band edges. Those tables and the comparison with measurements were made beforehand, with older builds of our DFT code. The potential searched cell 1 twice, on slabs with 6 and with 12 Å of the contact, and the first structure was kept unless the second was over 0.02 J/m² lower by that potential. A barrier joins r²SCAN's Fermi level to the bulk's HSE06 band edges through the electrostatic potential in that middle, with spin–orbit coupling in the valence edge. It is the named face's, and the interface energy is the mean of that face's and the opposite one's. The interface energy is against the bulk semiconductor and the strained contact, whose strain energy is the learned potential's, at the chemical potentials given, which are in the middle of any range that is left free, and against the pure element for any added atoms. That with no reservoir has each cell at the potentials that favour it least, of those that the two crystals allow. A relaxation has settled once its forces are under 0.12 eV/Å and the next step promises under 0.03 eV, or once they are under 0.35 eV/Å and two steps have gained under 0.03 eV.", "check_against_measurements": {"summary": "This method failed its comparison with measurements on such contacts. Against published electron barriers of 13 contacts on GaN and AlN, it was 1.16 eV off (root mean square), though studies of n-type and p-type layers differ by more than that among themselves. Within one study, the difference between two contacts was 1.00 eV off, which is worse than the 0.42 eV of predicting none. AlGaN₂, BN, most compounds and interface energies are unchecked. That comparison came before the search was made to favour stoichiometric faces, and a rerun of most of its cases was still worse than predicting none. The calculated gaps of GaN and AlN are 3.15 and 5.61 eV, against a measured 3.43 (Liu et al., MRS Proceedings) and 6.02 (Physical Review B 82, 075208, 2010). So these values are this method's, and aren't known to be a real contact's.", "properties": {}}, "notes": ["on this polar face the barrier is rough, as the potential's slope in the semiconductor's middle is followed in a straight line to the face", "every interface is clean and at 0 K; the search lets the outer 3 to 4 Å of each crystal mix, which for a reactive metal can take up most or all of the contact, as that may be only 11 Å thick", "the search is short and can miss the lowest arrangement, and the barriers have no image lowering or band bending", "the k-mesh is shifted to leave out the zone's centre, so states at a band's very edge aren't sampled; a negative barrier means that the Fermi level lies in the band, and its size is rough", "VASP supplied the band edges' small steps from the k-mesh to the true extrema, and the spin–orbit shift", "in choosing the cells, any more or less N than a stoichiometric face has was priced at whichever end of the semiconductor's range of chemical potentials favours it least", "the search could add or remove outer atoms, so the element that meets the contact needn't be the one that usually ends this face"], "electron_barrier_eV": null, "hole_barrier_eV": null, "hse06_band_gap_eV": 3.15, "interface_energy_J_per_m2": 1.18, "interface_energy_with_no_reservoir_J_per_m2": 1.22, "values_are": "means over the cells", "cells_without_a_result": 0, "barrier_standard_error_eV": null, "barrier_standard_error_is": null, "chemical_potentials_against_the_elements_eV": {"Ga": -0.65, "N": -0.65, "Ag": -0.03, "In": -0.08}, "cells": [{"contact_face": "(111)", "contact_strains_percent": [-6.7, -6.7], "area_angstrom2": 26.4, "formula": "Ag15Ga27In7N27", "electron_barrier_eV": null, "hole_barrier_eV": null, "interface_energy_J_per_m2": 0.83, "rough_electron_barrier_at_the_opposite_face_eV": null, "k_mesh": [6, 6, 1], "largest_force_eV_per_angstrom": 0.09, "relaxation_settled": true, "thickest_mixed_layer_angstrom": 0.0, "contact_atoms": 22, "contact_atoms_over_3.6_angstrom_from_the_semiconductors": 15, "structure_from_the_learned_potential": {"lattice_angstrom": [[0.0, 5.523, 0.0], [-4.783, -2.761, 0.0], [-2.466, 0.853, 39.099]], "species": ["Ag", "Ag", "Ag", "In", "In", "In", "N", "N", "N", "Ga", "Ga", "Ga", "N", "N", "N", "Ga", "Ga", "Ga", "N", "N", "N", "Ga", "Ga", "Ga", "N", "N", "N", "Ga", "Ga", "Ga", "N", "N", "N", "Ga", "Ga", "Ga", "N", "N", "N", "Ga", "Ga", "Ga", "N", "N", "N", "Ga", "Ga", "Ga", "N", "N", "N", "Ga", "Ga", "Ga", "N", "N", "N", "Ga", "Ga", "Ga", "Ag", "Ag", "Ag", "In", "Ag", "In", "Ag", "Ag", "Ag", "Ag", "Ag", "In", "Ag", "Ag", "Ag", "In"], "cartesian_positions_angstrom": [[-3.23, 3.697, -15.037], [-1.551, 0.942, -15.042], [0.014, 3.684, -15.581], [-4.781, -2.839, -12.886], [-3.222, 0.034, -12.889], [-1.556, 2.796, -12.888], [-4.779, -2.758, -10.679], [-3.183, -0.0, -10.676], [-1.592, 2.761, -10.675], [-3.184, 1.842, -10.049], [-1.59, -0.919, -10.049], [-4.778, -0.919, -10.051], [-1.591, -0.92, -8.1], [-3.186, 1.842, -8.1], [-4.78, -0.92, -8.101], [-4.78, -2.76, -7.458], [-1.591, 2.762, -7.458], [-3.186, 0.001, -7.458], [-3.187, -0.0, -5.51], [0.001, 0.0, -5.509], [-1.593, 2.761, -5.51], [0.002, 1.842, -4.868], [-1.593, -0.92, -4.868], [-3.187, 1.841, -4.868], [-0.0, 1.841, -2.917], [-1.594, -0.92, -2.917], [-3.188, 1.841, -2.917], [-3.188, 0.0, -2.277], [0.0, 0.0, -2.277], [-1.594, 2.761, -2.277], [-3.188, 0.0, -0.32], [0.0, 0.0, -0.32], [-1.594, 2.761, -0.32], [-0.0, 1.841, 0.32], [-1.594, -0.92, 0.32], [-3.188, 1.841, 0.32], [-0.0, 1.841, 2.277], [-1.594, -0.92, 2.277], [-3.188, 1.841, 2.277], [-3.188, 0.0, 2.917], [0.0, 0.0, 2.917], [-1.594, 2.761, 2.917], [-3.189, -0.0, 4.881], [-0.002, -0.002, 4.878], [-1.596, 2.76, 4.881], [-0.001, 1.838, 5.498], [-1.594, -0.92, 5.502], [-3.191, 1.842, 5.503], [-0.003, 1.835, 7.465], [-1.596, -0.919, 7.473], [-3.192, 1.843, 7.475], [-3.198, -0.001, 8.074], [-1.59, 2.76, 8.077], [-0.004, 0.002, 8.094], [-1.583, 2.761, 10.05], [-3.21, -0.0, 10.047], [-0.009, -0.002, 10.084], [-1.614, -0.921, 10.686], [-3.184, 1.842, 10.689], [-0.005, 1.834, 10.753], [-2.474, 0.415, 12.95], [-2.478, 3.183, 12.964], [-0.108, 1.794, 13.54], [-0.071, 4.552, 13.628], [-2.532, 1.804, 15.568], [-2.601, -0.956, 15.579], [-0.179, 0.426, 16.414], [-0.181, 3.18, 16.436], [-4.985, -0.955, 19.119], [-2.567, 3.178, 18.169], [-2.562, 0.44, 18.17], [-4.912, 1.807, 19.096], [-2.534, 4.567, 20.687], [-4.887, 0.435, 21.75], [-4.858, 3.188, 21.747], [-2.465, 1.795, 21.395]]}, "structure_relaxed_in_r2scan": {"lattice_angstrom": [[0.0, 5.523, 0.0], [-4.783, -2.761, 0.0], [-2.377, 0.862, 39.189]], "species": ["Ag", "Ag", "Ag", "In", "In", "In", "N", "N", "N", "Ga", "Ga", "Ga", "N", "N", "N", "Ga", "Ga", "Ga", "N", "N", "N", "Ga", "Ga", "Ga", "N", "N", "N", "Ga", "Ga", "Ga", "N", "N", "N", "Ga", "Ga", "Ga", "N", "N", "N", "Ga", "Ga", "Ga", "N", "N", "N", "Ga", "Ga", "Ga", "N", "N", "N", "Ga", "Ga", "Ga", "N", "N", "N", "Ga", "Ga", "Ga", "Ag", "Ag", "Ag", "In", "Ag", "In", "Ag", "Ag", "Ag", "Ag", "Ag", "In", "Ag", "Ag", "Ag", "In"], "cartesian_positions_angstrom": [[-3.243, 3.658, -14.989], [-1.545, 0.972, -14.998], [0.059, 3.666, -15.696], [-4.796, -2.844, -12.876], [-3.235, 0.041, -12.9], [-1.547, 2.814, -12.876], [-4.778, -2.76, -10.68], [-3.183, -0.002, -10.684], [-1.591, 2.758, -10.674], [-3.184, 1.837, -10.051], [-1.592, -0.921, -10.049], [-4.776, -0.92, -10.051], [-1.592, -0.92, -8.095], [-3.187, 1.84, -8.095], [-4.78, -0.921, -8.095], [-4.78, -2.761, -7.458], [-1.592, 2.761, -7.46], [-3.187, -0.0, -7.458], [-3.188, 0.0, -5.506], [0.001, -0.0, -5.506], [-1.593, 2.762, -5.507], [0.001, 1.841, -4.869], [-1.594, -0.92, -4.869], [-3.187, 1.841, -4.869], [0.0, 1.841, -2.917], [-1.594, -0.92, -2.917], [-3.188, 1.841, -2.917], [-3.188, 0.0, -2.277], [0.0, 0.0, -2.277], [-1.594, 2.761, -2.277], [-3.188, 0.0, -0.32], [0.0, 0.0, -0.32], [-1.594, 2.761, -0.32], [0.0, 1.841, 0.32], [-1.594, -0.92, 0.32], [-3.188, 1.841, 0.32], [0.0, 1.841, 2.277], [-1.594, -0.92, 2.277], [-3.188, 1.841, 2.277], [-3.188, 0.0, 2.917], [0.0, 0.0, 2.917], [-1.594, 2.761, 2.917], [-3.192, 0.002, 4.874], [-0.004, -0.0, 4.87], [-1.598, 2.763, 4.875], [-0.004, 1.838, 5.497], [-1.597, -0.917, 5.503], [-3.195, 1.844, 5.503], [-0.007, 1.834, 7.452], [-1.6, -0.914, 7.461], [-3.2, 1.847, 7.462], [-3.204, 0.002, 8.076], [-1.594, 2.762, 8.075], [-0.01, 0.003, 8.108], [-1.582, 2.757, 10.024], [-3.22, -0.002, 10.03], [-0.016, -0.004, 10.087], [-1.627, -0.928, 10.703], [-3.179, 1.842, 10.698], [-0.011, 1.84, 10.766], [-2.484, 0.434, 12.943], [-2.492, 3.197, 12.932], [-0.12, 1.822, 13.573], [-0.079, 4.579, 13.69], [-2.518, 1.803, 15.56], [-2.626, -0.96, 15.542], [-0.191, 0.423, 16.493], [-0.194, 3.185, 16.495], [-5.043, -0.958, 19.245], [-2.584, 3.176, 18.146], [-2.582, 0.425, 18.147], [-4.863, 1.801, 19.198], [-2.508, 4.561, 20.663], [-4.815, 0.428, 21.913], [-4.793, 3.177, 21.876], [-2.392, 1.785, 21.621]]}}, {"contact_face": "(110)", "contact_strains_percent": [1.6, -6.7], "area_angstrom2": 70.4, "formula": "Ag40Ga72In16N72", "electron_barrier_eV": null, "hole_barrier_eV": null, "interface_energy_J_per_m2": 1.52, "rough_electron_barrier_at_the_opposite_face_eV": null, "k_mesh": [6, 2, 1], "largest_force_eV_per_angstrom": 0.093, "relaxation_settled": true, "thickest_mixed_layer_angstrom": 0.0, "contact_atoms": 56, "contact_atoms_over_3.6_angstrom_from_the_semiconductors": 42, "structure_from_the_learned_potential": {"lattice_angstrom": [[0.0, 5.523, 0.0], [-12.754, 0.0, 0.0], [1.109, -2.306, 38.736]], "species": ["Ag", "In", "Ag", "In", "Ag", "In", "Ag", "Ag", "Ag", "Ag", "Ag", "Ag", "Ag", "In", "Ag", "In", "In", "In", "Ag", "Ag", "N", "N", "N", "N", "N", "N", "N", "N", "Ga", "Ga", "Ga", "Ga", "Ga", "Ga", "Ga", "Ga", "N", "N", "N", "N", "N", "N", "N", "N", "Ga", "Ga", "Ga", "Ga", "Ga", "Ga", "Ga", "Ga", "N", "N", "N", "N", "N", "N", "N", "N", "Ga", "Ga", "Ga", "Ga", "Ga", "Ga", "Ga", "Ga", "N", "N", "N", "N", "N", "N", "N", "N", "Ga", "Ga", "Ga", "Ga", "Ga", "Ga", "Ga", "Ga", "N", "N", "N", "N", "N", "N", "N", "N", "Ga", "Ga", "Ga", "Ga", "Ga", "Ga", "Ga", "Ga", "N", "N", "N", "N", "N", "N", "N", "N", "Ga", "Ga", "Ga", "Ga", "Ga", "Ga", "Ga", "Ga", "N", "N", "N", "N", "N", "N", "N", "N", "Ga", "Ga", "Ga", "Ga", "Ga", "Ga", "Ga", "Ga", "N", "N", "N", "N", "N", "N", "N", "N", "Ga", "Ga", "Ga", "Ga", "Ga", "Ga", "Ga", "Ga", "N", "N", "N", "N", "Ga", "N", "Ga", "N", "N", "N", "Ga", "Ga", "Ga", "Ga", "Ga", "Ga", "Ag", "Ag", "Ag", "In", "In", "In", "Ag", "Ag", "Ag", "Ag", "Ag", "Ag", "In", "Ag", "In", "Ag", "Ag", "In", "Ag", "Ag", "Ag", "Ag", "Ag", "Ag", "Ag", "In", "Ag", "In", "Ag", "In", "Ag", "Ag", "Ag", "Ag", "Ag", "Ag"], "cartesian_positions_angstrom": [[-10.402, -0.0, -16.543], [-6.145, 2.762, -16.437], [-1.89, -0.001, -16.456], [-1.885, 2.759, -16.356], [-6.131, 5.522, -16.474], [-10.392, 2.761, -16.392], [-12.501, 4.144, -15.034], [-12.5, 1.377, -15.027], [-8.293, 4.159, -15.016], [-8.291, 1.361, -15.015], [-4.008, 1.364, -14.947], [-4.004, 4.154, -14.95], [-1.442, 2.766, -13.008], [-6.454, 0.002, -12.972], [-11.134, 2.764, -12.911], [-9.79, 0.004, -12.872], [-2.773, 0.0, -12.817], [-5.069, 2.759, -12.793], [-12.679, 5.514, -12.714], [-8.027, 2.763, -12.709], [-6.379, 0.004, -10.72], [-1.597, 2.765, -10.725], [-9.569, 0.0, -10.688], [-3.172, -0.003, -10.688], [-4.791, 2.756, -10.658], [-11.146, 2.762, -10.671], [-7.969, 2.756, -10.557], [-12.75, -0.001, -10.558], [0.002, 1.86, -10.088], [-3.156, 1.854, -10.083], [-4.782, 4.616, -10.077], [-7.974, 4.605, -10.058], [-9.583, 1.845, -10.047], [-11.158, 4.582, -10.042], [-1.573, 4.571, -10.041], [-6.389, 1.826, -10.022], [-4.782, 4.605, -8.116], [-3.186, 1.84, -8.114], [-7.966, 4.614, -8.091], [-0.002, 1.852, -8.094], [-1.602, 4.596, -8.081], [-9.57, 1.833, -8.077], [-6.366, 1.833, -8.074], [-11.147, 4.599, -8.075], [-12.751, 0.008, -7.482], [-7.974, 2.763, -7.474], [-11.164, 2.759, -7.46], [-4.772, 2.762, -7.472], [-3.187, 0.004, -7.472], [-1.59, 2.758, -7.463], [-6.373, 5.518, -7.454], [-9.564, 0.001, -7.451], [-9.562, -0.001, -5.495], [-11.16, 2.76, -5.499], [-6.373, -0.003, -5.5], [-7.968, 2.762, -5.509], [-3.19, 0.002, -5.511], [-4.779, 2.764, -5.512], [0.0, 0.0, -5.512], [-1.596, 2.76, -5.503], [-11.161, 4.602, -4.875], [0.0, 1.839, -4.875], [-7.97, 4.6, -4.871], [-9.564, 1.843, -4.874], [-4.778, 4.602, -4.872], [-6.375, 1.843, -4.877], [-1.592, 4.603, -4.878], [-3.187, 1.841, -4.873], [-11.16, 4.602, -2.917], [0.0, 1.841, -2.917], [-7.971, 4.602, -2.917], [-9.565, 1.841, -2.917], [-4.783, 4.602, -2.917], [-6.377, 1.841, -2.917], [-1.594, 4.602, -2.917], [-3.188, 1.841, -2.917], [-9.565, 0.0, -2.277], [-11.16, 2.761, -2.277], [-6.377, 0.0, -2.277], [-7.971, 2.761, -2.277], [-3.188, 0.0, -2.277], [-4.783, 2.761, -2.277], [0.0, 0.0, -2.277], [-1.594, 2.761, -2.277], [-9.565, 0.0, -0.32], [-11.16, 2.761, -0.32], [-6.377, 0.0, -0.32], [-7.971, 2.761, -0.32], [-3.188, 0.0, -0.32], [-4.783, 2.761, -0.32], [0.0, 0.0, -0.32], [-1.594, 2.761, -0.32], [-11.16, 4.602, 0.32], [0.0, 1.841, 0.32], [-7.971, 4.602, 0.32], [-9.565, 1.841, 0.32], [-4.783, 4.602, 0.32], [-6.377, 1.841, 0.32], [-1.594, 4.602, 0.32], [-3.188, 1.841, 0.32], [-11.16, 4.602, 2.277], [0.0, 1.841, 2.277], [-7.971, 4.602, 2.277], [-9.565, 1.841, 2.277], [-4.783, 4.602, 2.277], [-6.377, 1.841, 2.277], [-1.594, 4.602, 2.277], [-3.188, 1.841, 2.277], [-9.565, 0.0, 2.917], [-11.16, 2.761, 2.917], [-6.377, 0.0, 2.917], [-7.971, 2.761, 2.917], [-3.188, 0.0, 2.917], [-4.783, 2.761, 2.917], [0.0, 0.0, 2.917], [-1.594, 2.761, 2.917], [-9.566, -0.0, 4.888], [-11.158, 2.76, 4.881], [-6.38, -0.001, 4.879], [-7.971, 2.759, 4.878], [-3.192, -0.0, 4.88], [-4.785, 2.761, 4.887], [-0.001, -0.001, 4.884], [-1.597, 2.76, 4.882], [-11.16, 4.599, 5.5], [0.001, 1.844, 5.493], [-7.968, 4.597, 5.501], [-9.561, 1.845, 5.502], [-4.787, 4.606, 5.502], [-6.381, 1.837, 5.502], [-1.599, 4.603, 5.492], [-3.191, 1.838, 5.502], [-1.602, 4.605, 7.464], [-12.755, 1.846, 7.465], [-4.791, 4.611, 7.476], [-9.559, 1.85, 7.477], [-6.383, 1.835, 7.47], [-7.969, 4.594, 7.47], [-3.189, 1.832, 7.48], [-11.164, 4.591, 7.481], [-4.795, 2.767, 8.06], [-9.556, 0.005, 8.05], [-0.011, 0.008, 8.055], [-1.594, 2.77, 8.071], [-3.193, 5.508, 8.094], [-11.16, 2.741, 8.092], [-6.392, 0.002, 8.108], [-7.958, 2.763, 8.117], [-4.783, 2.779, 10.023], [-1.61, 2.775, 10.044], [0.0, 0.008, 10.026], [-9.58, 0.008, 10.017], [-11.164, 4.602, 10.491], [-6.419, -0.003, 10.083], [-3.203, 1.845, 10.527], [-7.94, 2.76, 10.095], [-3.184, 5.509, 10.107], [-11.171, 2.737, 10.109], [-8.014, 4.604, 10.765], [-6.344, 1.831, 10.764], [-4.817, 4.618, 10.753], [-9.537, 1.832, 10.76], [-1.571, 4.611, 10.779], [-0.039, 1.83, 10.774], [-9.074, 0.446, 13.06], [-0.765, 0.483, 13.055], [-5.223, 0.518, 13.063], [-5.167, 3.251, 13.213], [-0.731, 3.239, 13.208], [-9.185, 3.227, 13.23], [-2.94, 4.638, 14.518], [-2.949, 1.878, 14.552], [-11.362, 1.829, 14.606], [-11.36, 4.599, 14.627], [-7.166, 4.613, 14.815], [-7.151, 1.855, 14.812], [-0.798, 0.46, 16.104], [-0.798, 3.221, 16.145], [-4.976, 0.462, 16.182], [-4.985, 3.228, 16.214], [-9.315, 3.219, 16.229], [-9.315, 0.462, 16.22], [-7.144, 4.604, 17.762], [-7.146, 1.834, 17.761], [-11.45, 4.605, 17.709], [-11.448, 1.834, 17.714], [-2.882, 4.604, 17.708], [-2.881, 1.836, 17.703], [-9.306, 0.457, 19.261], [-9.306, 3.219, 19.204], [-0.798, 0.456, 19.246], [-0.793, 3.218, 19.211], [-4.999, 0.455, 19.248], [-4.998, 3.216, 19.235], [-7.158, 1.837, 20.746], [-7.156, 4.599, 20.75], [-11.434, 1.834, 20.747], [-11.434, 4.6, 20.749], [-2.888, 1.836, 20.785], [-2.888, 4.599, 20.793]]}, "structure_relaxed_in_r2scan": {"lattice_angstrom": [[0.0, 5.523, 0.0], [-12.754, 0.0, 0.0], [1.044, -2.303, 38.763]], "species": ["Ag", "In", "Ag", "In", "Ag", "In", "Ag", "Ag", "Ag", "Ag", "Ag", "Ag", "Ag", "In", "Ag", "In", "In", "In", "Ag", "Ag", "N", "N", "N", "N", "N", "N", "N", "N", "Ga", "Ga", "Ga", "Ga", "Ga", "Ga", "Ga", "Ga", "N", "N", "N", "N", "N", "N", "N", "N", "Ga", "Ga", "Ga", "Ga", "Ga", "Ga", "Ga", "Ga", "N", "N", "N", "N", "N", "N", "N", "N", "Ga", "Ga", "Ga", "Ga", "Ga", "Ga", "Ga", "Ga", "N", "N", "N", "N", "N", "N", "N", "N", "Ga", "Ga", "Ga", "Ga", "Ga", "Ga", "Ga", "Ga", "N", "N", "N", "N", "N", "N", "N", "N", "Ga", "Ga", "Ga", "Ga", "Ga", "Ga", "Ga", "Ga", "N", "N", "N", "N", "N", "N", "N", "N", "Ga", "Ga", "Ga", "Ga", "Ga", "Ga", "Ga", "Ga", "N", "N", "N", "N", "N", "N", "N", "N", "Ga", "Ga", "Ga", "Ga", "Ga", "Ga", "Ga", "Ga", "N", "N", "N", "N", "N", "N", "N", "N", "Ga", "Ga", "Ga", "Ga", "Ga", "Ga", "Ga", "Ga", "N", "N", "N", "N", "Ga", "N", "Ga", "N", "N", "N", "Ga", "Ga", "Ga", "Ga", "Ga", "Ga", "Ag", "Ag", "Ag", "In", "In", "In", "Ag", "Ag", "Ag", "Ag", "Ag", "Ag", "In", "Ag", "In", "Ag", "Ag", "In", "Ag", "Ag", "Ag", "Ag", "Ag", "Ag", "Ag", "In", "Ag", "In", "Ag", "In", "Ag", "Ag", "Ag", "Ag", "Ag", "Ag"], "cartesian_positions_angstrom": [[-10.362, -0.003, -16.612], [-6.121, 2.766, -16.398], [-1.831, -0.005, -16.484], [-1.823, 2.752, -16.305], [-6.083, 5.521, -16.462], [-10.348, 2.751, -16.39], [-12.426, 4.146, -15.069], [-12.438, 1.363, -15.059], [-8.287, 4.169, -15.045], [-8.264, 1.351, -15.042], [-3.967, 1.368, -14.939], [-3.94, 4.156, -14.952], [-1.392, 2.77, -13.023], [-6.513, -0.002, -12.911], [-11.152, 2.76, -12.916], [-9.83, 0.007, -12.872], [-2.75, 0.008, -12.79], [-5.084, 2.78, -12.792], [-12.677, 5.5, -12.733], [-8.06, 2.763, -12.733], [-6.398, 0.006, -10.691], [-1.602, 2.764, -10.738], [-9.583, -0.002, -10.691], [-3.182, -0.003, -10.682], [-4.798, 2.758, -10.662], [-11.154, 2.76, -10.68], [-7.98, 2.758, -10.57], [-12.766, -0.006, -10.577], [-0.007, 1.854, -10.097], [-3.167, 1.857, -10.083], [-4.795, 4.615, -10.069], [-7.993, 4.599, -10.047], [-9.587, 1.844, -10.05], [-11.172, 4.582, -10.047], [-1.584, 4.57, -10.038], [-6.401, 1.837, -10.016], [-4.789, 4.606, -8.109], [-3.191, 1.842, -8.112], [-7.977, 4.613, -8.083], [-0.009, 1.851, -8.102], [-1.608, 4.594, -8.08], [-9.577, 1.834, -8.078], [-6.375, 1.837, -8.068], [-11.157, 4.598, -8.079], [-12.758, 0.006, -7.482], [-7.983, 2.761, -7.468], [-11.171, 2.757, -7.462], [-4.778, 2.763, -7.469], [-3.194, 0.003, -7.47], [-1.596, 2.755, -7.461], [-6.381, 5.519, -7.453], [-9.573, 0.0, -7.451], [-9.568, -0.001, -5.494], [-11.164, 2.76, -5.5], [-6.377, -0.002, -5.498], [-7.974, 2.761, -5.505], [-3.193, 0.002, -5.509], [-4.782, 2.764, -5.508], [-0.004, 0.0, -5.512], [-1.599, 2.759, -5.502], [-11.165, 4.602, -4.877], [-0.003, 1.839, -4.876], [-7.974, 4.601, -4.874], [-9.569, 1.842, -4.875], [-4.782, 4.603, -4.874], [-6.378, 1.843, -4.879], [-1.596, 4.603, -4.881], [-3.19, 1.841, -4.875], [-11.16, 4.602, -2.917], [0.0, 1.841, -2.917], [-7.971, 4.602, -2.917], [-9.565, 1.841, -2.917], [-4.783, 4.602, -2.917], [-6.377, 1.841, -2.917], [-1.594, 4.602, -2.917], [-3.188, 1.841, -2.917], [-9.565, 0.0, -2.277], [-11.16, 2.761, -2.277], [-6.377, 0.0, -2.277], [-7.971, 2.761, -2.277], [-3.188, 0.0, -2.277], [-4.783, 2.761, -2.277], [0.0, 0.0, -2.277], [-1.594, 2.761, -2.277], [-9.565, 0.0, -0.32], [-11.16, 2.761, -0.32], [-6.377, 0.0, -0.32], [-7.971, 2.761, -0.32], [-3.188, 0.0, -0.32], [-4.783, 2.761, -0.32], [0.0, 0.0, -0.32], [-1.594, 2.761, -0.32], [-11.16, 4.602, 0.32], [0.0, 1.841, 0.32], [-7.971, 4.602, 0.32], [-9.565, 1.841, 0.32], [-4.783, 4.602, 0.32], [-6.377, 1.841, 0.32], [-1.594, 4.602, 0.32], [-3.188, 1.841, 0.32], [-11.16, 4.602, 2.277], [0.0, 1.841, 2.277], [-7.971, 4.602, 2.277], [-9.565, 1.841, 2.277], [-4.783, 4.602, 2.277], [-6.377, 1.841, 2.277], [-1.594, 4.602, 2.277], [-3.188, 1.841, 2.277], [-9.565, 0.0, 2.917], [-11.16, 2.761, 2.917], [-6.377, 0.0, 2.917], [-7.971, 2.761, 2.917], [-3.188, 0.0, 2.917], [-4.783, 2.761, 2.917], [0.0, 0.0, 2.917], [-1.594, 2.761, 2.917], [-9.565, -0.0, 4.886], [-11.158, 2.758, 4.88], [-6.378, -0.001, 4.88], [-7.971, 2.76, 4.879], [-3.19, -0.003, 4.88], [-4.784, 2.762, 4.887], [-0.0, -0.001, 4.883], [-1.595, 2.76, 4.882], [-11.16, 4.597, 5.502], [0.001, 1.842, 5.502], [-7.969, 4.598, 5.505], [-9.563, 1.845, 5.508], [-4.785, 4.607, 5.508], [-6.38, 1.838, 5.505], [-1.596, 4.602, 5.502], [-3.188, 1.837, 5.502], [-1.596, 4.604, 7.47], [-12.755, 1.843, 7.469], [-4.788, 4.614, 7.478], [-9.559, 1.849, 7.477], [-6.381, 1.835, 7.469], [-7.969, 4.594, 7.47], [-3.187, 1.83, 7.468], [-11.161, 4.59, 7.47], [-4.786, 2.763, 8.065], [-9.562, 0.001, 8.064], [0.001, 0.001, 8.079], [-1.599, 2.763, 8.086], [-3.186, 5.514, 8.108], [-11.161, 2.747, 8.106], [-6.392, 0.001, 8.114], [-7.958, 2.76, 8.122], [-4.775, 2.779, 10.012], [-1.614, 2.771, 10.047], [0.021, 0.005, 10.042], [-9.575, 0.008, 10.017], [-11.146, 4.598, 10.616], [-6.416, 0.001, 10.09], [-3.205, 1.853, 10.631], [-7.937, 2.76, 10.097], [-3.176, 5.515, 10.106], [-11.167, 2.738, 10.097], [-8.015, 4.61, 10.771], [-6.33, 1.844, 10.773], [-4.804, 4.616, 10.738], [-9.542, 1.833, 10.754], [-1.56, 4.614, 10.777], [-0.032, 1.839, 10.77], [-9.188, 0.456, 13.066], [-0.746, 0.476, 13.058], [-5.13, 0.504, 13.035], [-5.089, 3.226, 13.162], [-0.747, 3.234, 13.166], [-9.255, 3.237, 13.188], [-2.916, 4.609, 14.619], [-2.93, 1.854, 14.534], [-11.398, 1.827, 14.706], [-11.381, 4.6, 14.626], [-7.165, 4.601, 14.766], [-7.15, 1.844, 14.769], [-0.821, 0.46, 16.122], [-0.798, 3.221, 16.149], [-4.985, 0.467, 16.158], [-5.005, 3.227, 16.207], [-9.308, 3.208, 16.196], [-9.302, 0.444, 16.202], [-7.134, 4.601, 17.754], [-7.153, 1.841, 17.752], [-11.46, 4.598, 17.702], [-11.448, 1.834, 17.734], [-2.908, 4.603, 17.724], [-2.896, 1.848, 17.701], [-9.308, 0.458, 19.209], [-9.301, 3.221, 19.188], [-0.819, 0.461, 19.242], [-0.817, 3.225, 19.21], [-4.999, 0.462, 19.243], [-5.012, 3.223, 19.26], [-7.162, 1.835, 20.722], [-7.167, 4.604, 20.723], [-11.445, 1.829, 20.71], [-11.446, 4.6, 20.701], [-2.902, 1.839, 20.791], [-2.906, 4.603, 20.809]]}}], "notes_on_the_results": {"why_null": "Values of electron_barrier_eV, hole_barrier_eV, barrier_standard_error_eV, barrier_standard_error_is and rough_electron_barrier_at_the_opposite_face_eV that aren't known to be sound are left out.", "notes": ["in cell 1 part of the thin contact has sheared or left its crystal's sites, and the interface energy includes what that gained", "the search could add or remove atoms at the chemical potentials given, as if from a reservoir, and the interface energy includes what that gained; had the two crystals been their only source, with pure elements left over, the same cells would give 1.22 J/m², or less if those elements reacted in turn"]}, "run_times": ["structure search with the learned potential PET-MAD, 2 runs (76 to 200 atoms): 271 to 523 s each on 16 vCPUs (Intel Xeon).", "r²SCAN relaxation in our DFT code (200 atoms): 631 s on 16 vCPUs (Intel Xeon).", "r²SCAN single point in our DFT code (200 atoms): 282 s on 16 vCPUs (AMD EPYC).", "structure search with the learned potential PET-MAD (76 atoms): 559 s on 16 vCPUs (AMD EPYC).", "r²SCAN relaxation of a contact's cell in our DFT code (76 atoms): 125 s on 16 vCPUs (Intel Xeon).", "r²SCAN single point of a contact's cell in our DFT code (76 atoms): 305 s on 16 vCPUs (Intel Xeon).", "r²SCAN single point of the bulk semiconductor in our DFT code (4 atoms): 3 s on 16 vCPUs (AMD EPYC).", "r²SCAN single points of the bulk references in our DFT code, 3 runs (1 to 4 atoms): 4 to 14 s each on 8 vCPUs (AMD EPYC, Intel Xeon).", "r²SCAN single points of the bulk references in our DFT code, 3 runs (1 to 4 atoms): 5 to 7 s each on 16 vCPUs (AMD EPYC)."]}